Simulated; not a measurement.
{"property": "how strain changes a point defect's energies", "host": "C11b MoSi2", "formula": "MoSi2", "defect": "Pd on a site of Mo", "symbol": "Pd_Mo", "method": "Plane-wave PAW DFT, in a supercell of 108 sites with 6×6×4 k-points, Methfessel–Paxton smearing of 0.2 eV and the defect's own symmetry, at 0 K and without vibrations, dispersion or spin–orbit coupling. It started on that site and was rattled and relaxed, and no other site was searched. PBEsol relaxed the atoms to 0.005 eV/Å without strain, and to 0.01 at each strain of the series. r²SCAN and RPBE each moved the atoms again, without strain. Each method has its own lattice and elastic constants, and its cutoff's middle is 390 eV in PBEsol, 450 eV in r²SCAN and 390 eV in RPBE. Each relaxed cell was searched for lower electronic states of that symmetry. A strained one starts from the unstrained structure and magnetic order, so another form may come lower under strain. Dipoles come from the stress less the perfect supercell's, averaged over the defect's own symmetry.", "known_error": "On about 4×4×4 k-points the main method (PBEsol, or RPBE in Fe, Co and Ni) missed 63 measured volumes of solutes and vacancies in elemental metals by just over 25% of their mean size on average, with every clear sign right, which narrowly fails a mark that was set beforehand. It was worst in iron and for both vacancies that were checked, whose contractions came out about twice the measured ones. No compound was checked. The series' departures from straight lines depend on the k-mesh, and are unsure.", "definitions": "Strain and stress are positive in tension. The conventional cell's a lies along x and its b in the plane of x and y, and tensors are listed as xx, yy, zz, yz, xz and xy. The elastic dipole is minus the formation energy's slope in the strain, with the atoms' chemical potentials fixed. The relaxation volume is that energy's slope in the pressure, where 1 Å³ is 6.24 meV/GPa. It's the crystal's change of volume at a fixed number of sites. An atom's listed neighbours are only its nearest, and may leave out bonds that are over about a tenth longer. Under biaxial strain the crystal is a film on the named plane with a free face, and under uniaxial stress a bar along the named direction with free sides, both by linear elasticity.", "notes": ["In this host the slopes under biaxial strain or uniaxial stress may depend on the k-mesh. In three of eight repeats on a finer k-mesh in non-cubic metals, a single defect's slope under biaxial strain or uniaxial stress moved by 12 to 17%, while its volume held."], "host_crystal": {"space_group": "I4/mmm", "a_b_c_Å": {"PBEsol": [3.19, 3.19, 7.82], "r²SCAN": [3.202, 3.202, 7.818], "RPBE": [3.231, 3.231, 7.904]}, "volume_per_atom_Å3": {"PBEsol": 13.27, "r²SCAN": 13.36, "RPBE": 13.75}, "bulk_modulus_GPa": {"PBEsol": 219, "r²SCAN": 218, "RPBE": 198}, "elastic_constants_in_PBEsol_GPa": {"C11": 416, "C12": 121, "C13": 95, "C33": 523, "C44": 206, "C66": 201}}, "structure_in_PBEsol": {"point_group_within_0.04_Å": "4/mmm", "in_words": "One Pd has 10 Si at 2.62 to 2.67 Å, and lies on a site of Mo, which in the perfect crystal has 10 neighbours at a mean 2.60 Å.", "nearest_atoms_Å": ["Pd 0.00 0.00 0.00", "Si 1.62 -1.62 -1.29", "Si 1.62 -1.62 1.29", "Si -1.62 1.62 -1.29", "Si -1.62 1.62 1.29", "Si -1.62 -1.62 -1.29", "Si -1.62 -1.62 1.29", "Si 1.62 1.62 -1.29", "Si 1.62 1.62 1.29", "Si 0.00 0.00 2.67", "Si 0.00 0.00 -2.67"]}, "Bader_charges_and_volumes_in_PBEsol": "Pd -0.71 e and 16.1 Å³; the perfect host's Mo +0.04 e and 14.7 Å³; the perfect host's Si -0.02 e and 12.6 Å³", "elastic_dipole_eV": {"PBEsol": [3.9, 3.9, 1.0, 0.0, 0.0, 0.0], "r²SCAN": [4.2, 4.2, 0.4, 0.0, 0.0, 0.0], "RPBE": [4.3, 4.3, 1.8, 0.0, 0.0, 0.0]}, "relaxation_volume_Å3": {"PBEsol": 2.3, "r²SCAN": 2.3, "RPBE": 2.9}, "slopes_of_the_formation_energy": {"meV_per_%_of_biaxial_strain": {"(0 0 1)": {"PBEsol": -75, "r²SCAN": -82, "RPBE": -80}}, "meV_per_%_of_strain_under_uniaxial_stress": {"[1 0 0]": {"PBEsol": -28, "r²SCAN": -31, "RPBE": -30}}}, "agreement_of_the_methods": "Each of the defect's volumes and slopes has 3 methods. Of the 3 that aren't close to zero, they agree on every sign, and their range is a median 11% of the largest size.", "series_in_PBEsol": {"hydrostatic_pressure": {"volume_change_%": [-1.5, 0.0, 1.5], "pressure_GPa": [3.39, 0.0, -3.16], "defect": {"change_in_formation_energy_meV": [45, 0, -48], "mean_distance_from_Pd_to_its_10_nearest_Si_Å": [2.621, 2.635, 2.649]}}, "biaxial_strain_on_(0 0 1)": {"strain_%": [-2.0, -1.0, 0.0, 1.0, 2.0], "stress_GPa": [-10.84, -5.22, 0.0, 4.82, 9.27], "volume_change_per_unit_strain": 1.64, "defect": {"change_in_formation_energy_meV": [111, 65, 0, -84, -186], "mean_distance_from_Pd_to_its_10_nearest_Si_Å": [2.609, 2.622, 2.635, 2.648, 2.662]}}, "uniaxial_stress_along_[1 0 0]": {"strain_%": [-1.0, 0.0, 1.0], "stress_GPa": [-3.78, 0.0, 3.65], "volume_change_per_unit_strain": 0.61, "defect": {"change_in_formation_energy_meV": [20, 0, -36], "mean_distance_from_Pd_to_its_10_nearest_Si_Å": [2.63, 2.635, 2.64]}}}, "run_times": ["PBEsol relaxation, in the DFT code (108 atoms): 34 s on 32 vCPUs (Intel Xeon).", "PBEsol relaxation and search for lower states of the perfect supercell, in the DFT code (108 atoms): 67 s on 32 vCPUs (AMD EPYC).", "PBEsol relaxation and search for lower states, in the DFT code (108 atoms): 216 s on 32 vCPUs (Intel Xeon).", "PBEsol relaxations and searches for lower states under strain of the perfect supercell, in the DFT code, 3 runs (108 atoms): 133 to 243 s each on 32 vCPUs (AMD EPYC).", "PBEsol relaxations and searches for lower states under strain, in the DFT code, 3 runs (108 atoms): 233 to 536 s each on 32 vCPUs (AMD EPYC, Intel Xeon).", "r²SCAN relaxation and search for lower states of the perfect supercell, in the DFT code (108 atoms): 162 s on 32 vCPUs (AMD EPYC).", "r²SCAN relaxation and search for lower states, in the DFT code (108 atoms): 182 s on 32 vCPUs (AMD EPYC).", "RPBE relaxation and search for lower states of the perfect supercell, in the DFT code (108 atoms): 75 s on 32 vCPUs (AMD EPYC).", "RPBE relaxation and search for lower states, in the DFT code (108 atoms): 106 s on 32 vCPUs (AMD EPYC)."]}